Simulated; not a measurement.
{"formula": "C7H4N4S", "space_group": "P2_1/c", "property": "band gap", "method": {"name": "HSE06, without phonons or spin–orbit coupling, but for the values that name the coupling", "program": "dft", "known_error": ""}, "notes": ["HSE06's band edges were sought on its k-mesh, at points where the ground state's bands lie at or near their edges, and where its own levels pointed to a narrower gap. So a place that symmetry doesn't fix is usually taken from those bands, and is only rough.", "Coordinates of k are in the reciprocal axes of the conventional cell."], "values": {"band_gap_eV": 3.65, "gap_type": "indirect", "valence_top_at": "Γ", "conduction_bottom_at": "near k = (0.49, 0.36, −0.02)", "least_direct_gap_eV": 3.69, "least_direct_gap_at": "Γ", "band_gap_with_spin_orbit_eV": 3.65}, "structure": {"cell": {"a": 8.609, "b": 9.267, "c": 9.033, "beta": 90.83}, "sites": [["C", "4e", 0.0825, 0.133, 0.3], ["C", "4e", 0.147, 0.2382, 0.3884], ["C", "4e", 0.2425, 0.1814, 0.5021], ["C", "4e", 0.2487, 0.0324, 0.4997], ["C", "4e", 0.2629, 0.6824, 0.5298], ["C", "4e", 0.3353, 0.5609, 0.0964], ["C", "4e", 0.3443, 0.711, 0.1094], ["H", "4e", 0.0063, 0.1442, 0.2046], ["H", "4e", 0.1271, 0.1474, 0.8734], ["H", "4e", 0.3038, 0.2479, 0.5824], ["H", "4e", 0.4726, 0.0906, 0.728], ["N", "4e", 0.1949, 0.5952, 0.4639], ["N", "4e", 0.4374, 0.5147, 0.2012], ["N", "4e", 0.4499, 0.7431, 0.2191], ["N", "4e", 0.4948, 0.124, 0.2267], ["S", "4e", 0.1368, 0.5355, 0.8554]], "relaxed_in": "r²SCAN+rVV10", "starting_structure": "a measured one from the Crystallography Open Database"}, "ground_state": {"method": "r²SCAN+rVV10", "program": "dft", "energy_above_hull_meV_per_atom": 322, "band_gap_eV": 2.95, "magnetic_order": "none"}, "notes_on_the_results": {"notes": ["Spin–orbit coupling doesn't change the gap in r²SCAN on this structure, and so is taken not to change HSE06's."]}, "run_times": {"this_property": ["HSE06 single point with band energies (64 atoms, 16 k-points, bands at 5 k-points): 59 s on 32 vCPUs (Intel Xeon).", "r²SCAN single point, 2 runs (64 atoms): 14 s (16 k-points) and 22 s (54 k-points) on 16 vCPUs (Intel Xeon).", "r²SCAN single point with band energies, 3 runs (64 atoms, 16 k-points): from 7 s (bands at 15 k-points) to 59 s (bands at 69 k-points) on 16 vCPUs, summing to 87 s.", "r²SCAN+SOC single point with band energies (64 atoms, 16 k-points, with a search for the band edges over many further k-points): 38 s on 16 vCPUs (Intel Xeon).", "Together these used 74 vCPU-minutes.", "Of these, the runs added for a study of the band edges with spin–orbit coupling (methods run: r²SCAN, r²SCAN+SOC) used 43 vCPU-minutes.", "A calculation may also rest on runs that weren't added for it."]}}